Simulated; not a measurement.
{"formula": "Sr3ZnPtO6", "space_group": "R-3c", "property": "doping limits", "method": {"name": "r²SCAN supercells of the charged native defects, at one k-point, corrected for their size, and set against HSE06's band edges", "program": "VASP 6.6.1, with our DFT code for the band edges and the permittivity, and pydefect 0.10.1 for the correction", "known_error": "Where two crystals' limits differed by 0.75 eV or more, the one with the lower value had reached the higher measured carrier density in 26 of 26 p-type pairs, mostly against three oxides, and 36 of 47 n-type ones, and in wide gaps the limits can be too hopeful by 0.7 eV or more."}, "notes": ["The limits are from vacancies of Sr, Zn, Pt and O; interstitial Sr, Zn, Pt and O; the antisites O on Sr, O on Zn, O on Pt, Sr on O, Zn on O, Pt on O, Pt on Sr, Pt on Zn, Sr on Pt and Zn on Pt. Net charges are in brackets, with any spin. With its electrons paired, each is taken at its usual charges, or, if it has none, at growing charges of both signs, up to one that is too great for it, and beyond 4 only as far as its ions' full charges lead. Unpaired electrons are tried where one of those states has a level for them. A listed state needn't be the defect's stable one anywhere in the gap, and at a high charge may include carriers that the host traps beside it. The supercell has 66 atoms, and its images lie 9.6 Å apart. There, at one mean-value k-point, away from Γ, VASP relaxed 87 defect structures with PBEsol, and then, with r²SCAN, each defect's best at each charge that it held. A relaxation stops, often at its first step in the second functional, once it is predicted to gain under 4 meV more in the first or 8 meV in the second, and that gain is counted. One that runs out of steps may have up to 50 meV left. The size correction (after Kumagai and Oba) uses a static permittivity of 12.9 to 13.5 by axis.", "A limit is the Fermi level at which the first of these native defects costs nothing, and says nothing of whether a dopant dissolves or is shallow.", "The remaining notes are on the crystal's structure and ground state.", "In our tests on compounds of Rh, Ir, Pd, Pt or Au with oxygen or a halogen, the gap in r²SCAN was typically 30 to 50% narrower than HSE06's, which may itself be too wide."], "caution": "Some of these results are doubtful; see the notes after them.", "values": {"host_band_gap_eV": 4.39, "p_type_limit_above_valence_band_eV": -0.11, "n_type_limit_below_conduction_band_eV": 1.97, "growth_for_these_limits": "the best for each doping", "are_only_lower_bounds": true}, "structure": {"cell": {"a": 9.602, "c": 11.245}, "sites": [["Sr", "18e", 0.3644, 0, 0.25], ["Zn", "6a", 0, 0, 0.25], ["Pt", "6b", 0, 0, 0], ["O", "36f", 0.0202, 0.1727, 0.3861]], "relaxed_in": "r²SCAN", "starting_structure": "a measured one from the Crystallography Open Database"}, "ground_state": {"method": "r²SCAN", "program": "our DFT code", "energy_above_hull_meV_per_atom": 0, "magnetic_order": "none"}, "notes_on_the_results": {"notes": ["Aligned by the mean electrostatic potential, HSE06's valence-band top lies 0.88 eV below r²SCAN's, and its conduction-band bottom 0.47 eV above r²SCAN's, whose gap is 3.04 eV with the supercell's settings. These values leave out spin–orbit coupling, which narrows the ground state's gap by 0.07 eV. In compounds of Pt, HSE06's gap may err either way, and the limits with it, which we haven't checked. The chemical potentials are bounded by the crystal's competing phases, calculated in our DFT code with r²SCAN at 0 K, and by O₂ at 1000 K and 1 bar, with free energies from CODATA and the NIST-JANAF tables. Any lower form of its own formula is ignored.", "p-type limit: −0.11 eV, counted from the valence-band top into the gap, and so inside the band. Only with the Fermi level there would Pt on Zn (2+) cost nothing. In a gap this wide, the error in that edge leaves it open whether p-type doping is hindered. This is in the growth that favours p-type doping most, with chemical potentials, counted from the elements at 0 K, of −4.88 eV for Sr, −2.21 eV for Zn, −1.26 eV for Pt and −1.10 eV for O, in equilibrium with O₂ gas at 1000 K and 1 bar, solid Sr₄PtO₆ from the Materials Project and solid SrZnO₂ from the Materials Project.", "In that growth, with the Fermi level at the valence-band top, the formation energies, in the order in which the donors would pin it, are 0.21 eV for Pt on Zn (2+), 0.44 eV for the O vacancy (2+), 1.05 eV for interstitial Zn (2+), 0.75 eV for Pt on Zn (+, spin 1/2), 0.83 eV for the O vacancy (+, spin 1/2), 4.18 eV for Sr on O (4+), 2.42 eV for interstitial Pt (2+), 2.54 eV for Pt on Sr (2+), 3.87 eV for Sr on O (3+, spin 1/2), 2.69 eV for interstitial Sr (2+), 3.21 eV for Zn on O (2+), 4.60 eV for Sr on O (2+), 3.19 eV for Pt on Sr (+, spin 1/2), 3.36 eV for interstitial Zn (+, spin 1/2), 4.62 eV for interstitial Pt (+, spin 1/2), 5.08 eV for Zn on O (+, spin 1/2), 5.13 eV for Pt on O (+, spin 1/2) and 7.03 eV for Sr on O (+, spin 1/2). Where a defect costs more at a greater charge, by these energies it never takes that charge with the Fermi level in the gap. Pt on Zn (2+) has 6 O at 2.09 Å, where Zn had 6 O at 2.19 Å.", "n-type limit: 1.97 eV, counted from the conduction-band bottom into the gap. With the Fermi level there, the Zn vacancy (2−) and Zn on Pt (2−) cost nothing. This is in the growth that favours n-type doping most, with chemical potentials, counted from the elements at 0 K, of −4.33 eV for Sr, −1.66 eV for Zn, 0.00 eV for Pt and −1.68 eV for O, in equilibrium with elemental Pt and solid Sr₄PtO₆ from the Materials Project.", "In that growth, with the Fermi level at the conduction-band bottom, the formation energies, in the order in which the acceptors would pin it, are −3.94 eV for the Zn vacancy (2−), −3.94 eV for Zn on Pt (2−), −6.97 eV for the Pt vacancy (4−), −3.22 eV for the Sr vacancy (2−), −0.96 eV for the Zn vacancy (−, spin 1/2), −1.91 eV for interstitial O (2−), −1.07 eV for O on Zn (2−), −0.72 eV for O on Sr (2−), −0.66 eV for Sr on Pt (2−), 0.36 eV for interstitial O (−, spin 1/2), 1.47 eV for O on Pt (2−), 2.50 eV for Pt on O (2−), 3.06 eV for Zn on O (2−), 1.62 eV for O on Zn (−, spin 1/2), 3.15 eV for Pt on O (−, spin 1/2) and 4.42 eV for Zn on O (−, spin 1/2). For Zn on O (4−) and Pt on O (4−) there is only a rough estimate from PBEsol, by which each would pin the Fermi level later. Around the Zn vacancy (2−), its 6 nearest O (at first 2.19 Å away) move about 0.2 Å outwards.", "Interstitial Pt (4+), interstitial Pt (3+), O on Sr (2+), O on Sr (+), O on Zn (2+), O on Zn (+), O on Pt (2+), O on Pt (+), Zn on O (4+), Zn on O (3+), Pt on O (2+), O on Sr (−) and Zn on Pt (−) are left out, since each doesn't hold that charge here, and takes electrons from the valence band or from distant atoms. Interstitial Sr (+), O on Sr (4−), O on Sr (3−), O on Zn (4−), O on Pt (4−), O on Pt (6−), O on Pt (3−), Sr on O (2−) and Sr on O (4−) are left out, since each gave no energy, so a limit may in truth lie deeper in the gap. Whether a defect holds a charge was tested only in PBEsol or r²SCAN, so a state that is left out might be held with the Fermi level between r²SCAN's band edge and HSE06's. The p-type limit lies beyond r²SCAN's own band edge, so such a state could pin the Fermi level sooner. One of the runs for Zn on O (4−) gave no usable energy, so a cheaper form may have been missed.", "A self-trapped hole in the perfect crystal, which isn't counted here, costs nothing with the Fermi level 0.35 eV above the valence-band top, so by this method it pins the Fermi level there first."]}, "run_times": {"this_property": ["Our DFT code, r²SCAN single point (22 atoms, 32 k-points): 11 s on 4 vCPUs (Intel Xeon).", "Our DFT code, HSE06 single point with band energies (22 atoms, 3×3×3 k-mesh, bands at 2 k-points): 35 s on 16 vCPUs (AMD EPYC).", "Our DFT code, r²SCAN single point with band energies (22 atoms, 80 k-points, bands at 4 k-points): 19 s on 4 vCPUs (Intel Xeon).", "Our DFT code, r²SCAN DFPT Γ-point phonons, permittivity and Born charges with their ground state (22 atoms, 32 k-points, further k-points of its own for the field's response): 57 s on 16 vCPUs (Intel Xeon).", "pydefect, finite-size charge corrections, 105 runs: 1 to 3 s each on 4 vCPUs, summing to 3.9 min.", "Its runs, timed or not, include those on the perfect crystal, and any on an element, but not those behind its hull of competing phases."]}}